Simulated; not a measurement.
{"formula": "La2MnNi3Sb4", "space_group": "P-4m2", "property": "plasma frequency and Fermi velocity", "method": {"name": "r²SCAN", "program": "The DFT code and BoltzTraP2 26.3.1", "known_error": "In our tests on 28 metals, its plasma frequencies missed the measured ones by 13% in the median and were mostly too high, most of all in the magnets Fe and FeSn, at 1.7 and 2.6 times the measured."}, "notes": ["BoltzTraP2 interpolated the bands from 153 irreducible k-points. The sums over the Fermi surface are at 300 K, without spin–orbit coupling. The plasma frequency is Drude's, unscreened. All electrons are taken to have one mean free path λ, which isn't calculated. Correlations that make electrons heavier are left out.", "These are the figures of the magnetic order that is given, and can change much with that order.", "The remaining notes are on the crystal's structure and ground state.", "r²SCAN can give a metal moments that are too large, or that the real one lacks, and can choose the wrong order."], "values": {"plasma_frequency_eV": 2.29, "rms_fermi_velocity_1e5_m_per_s": 3.44, "resistivity_times_mean_free_path_1e-16_ohm_m2": 38.0, "lowest_plasma_frequency_eV": 1.6, "highest_plasma_frequency_eV": 2.57, "resistivity_times_mean_free_path_along_best_axis_1e-16_ohm_m2": 32.7, "resistivity_times_mean_free_path_along_worst_axis_1e-16_ohm_m2": 56.1}, "structure": {"cell": {"a": 4.517, "c": 10.313}, "sites": [["La", "2g", 0, 0.5, 0.2523], ["Mn", "1a", 0, 0, 0], ["Ni", "1b", 0.5, 0.5, 0], ["Ni", "2g", 0, 0.5, 0.6152], ["Sb", "1c", 0.5, 0.5, 0.5], ["Sb", "1d", 0, 0, 0.5], ["Sb", "2g", 0, 0.5, 0.862]], "relaxed_in": "r²SCAN", "starting_structure": "a calculated one from the Alexandria database"}, "ground_state": {"method": "r²SCAN", "program": "dft", "energy_above_hull_meV_per_atom": 80, "magnetic_order": "antiferromagnetic"}, "notes_on_the_results": {"notes": ["The plasma frequency is 2.57 eV in the ab plane and 1.60 along c, with a root mean square of 2.29. On their own k-mesh, these sums have 0.36 states per eV and atom at the Fermi level.", "The resistivity times λ is 32.7 × 10⁻¹⁶ Ω m² in the ab plane and 56.1 along c, with a harmonic mean of 38.0."]}, "run_times": {"this_property": ["r²SCAN single point with band energies, 5 runs (20 atoms, 256 k-points, spin-polarised): from 79 s (bands at 27 k-points) to 5.9 min (bands at 320 k-points) on 16 vCPUs (AMD EPYC), summing to 18 min.", "BoltzTraP2, band interpolation and Boltzmann transport, 3 runs (20 atoms, 16 bands): from 3 s (27 irreducible k-points) to 4 s (153 irreducible k-points) on 4 vCPUs (Intel Xeon), summing to 11 s.", "Together these used 4.8 vCPU-hours."]}}